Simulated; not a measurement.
{"formula": "Ni2Se3O8", "space_group": "C2/c", "property": "refractive index and optical absorption", "method": {"name": "r²SCAN+U by independent particles, moved to HSE06's gap, without excitons, local fields, phonons or spin–orbit coupling", "program": "dft", "known_error": "We have no test on magnets, and in our tests on 54 other crystals with direct gaps over 1.2 eV, it missed the refractive index measured below the gap by 3% on average."}, "notes": ["In a magnet one shift for all transitions is crude, and those within an ion's own shell, which colour many such crystals, are missing.", "The onsets share the error of HSE06's gap. In our tests on 44 magnetic insulators of 3d metals, HSE06 missed the measured gap, mostly an edge of absorption, by 0.7 eV on average, and was usually too wide.", "The remaining notes are on the crystal's structure and ground state.", "In our tests on oxides of divalent Mn or Ni, the gap in r²SCAN with a U was mostly too narrow, by up to 1.8 eV.", "r²SCAN+U can choose the wrong magnetic order, or give one to a crystal that really has none."], "values": {"refractive_index_at_long_wavelengths": 1.93, "electronic_permittivity": 3.73, "refractive_index_at_589_nm": 1.98, "refractive_index_at_589_nm_by_polarisation": {"at 46° from a": 1.9, "along b": 1.92, "at 35° from c": 2.1}, "birefringence_at_long_wavelengths": 0.169, "birefringence_at_589_nm": 0.191, "abbe_number": 29, "onset_of_direct_absorption_at_1_per_μm_eV": 4.72, "onset_above_band_gap_eV": 0.11, "onset_of_direct_absorption_at_10_per_μm_eV": 5.05, "direct_absorption_at_589_nm_per_μm": 0, "efficiency_of_an_ideal_solar_cell_0.5_μm_thick_by_direct_absorption_percent": 0.0}, "structure": {"cell": {"a": 12.41, "b": 5.223, "c": 11.421, "beta": 100.78}, "sites": [["Ni", "8f", 0.2379, 0.156, 0.3588], ["Se", "4e", 0, 0.8681, 0.25], ["Se", "8f", 0.1463, 0.1379, 0.068], ["O", "8f", 0.0781, 0.066, 0.3454], ["O", "8f", 0.1115, 0.1485, 0.6326], ["O", "8f", 0.2034, 0.3111, 0.1915], ["O", "8f", 0.2374, 0.4941, 0.4649]], "relaxed_in": "r²SCAN+U (U = 2.4 eV on Ni)", "starting_structure": "a guess, made by putting other elements into another crystal's structure, and relaxing or resizing it with learned potentials"}, "ground_state": {"method": "r²SCAN+U", "program": "dft", "energy_above_hull_meV_per_atom": 20, "magnetic_order": "antiferromagnetic"}, "notes_on_the_results": {"notes": ["Every transition is moved up by 1.03 eV, which makes the least direct gap 4.61 eV, as in HSE06. That is also its band gap.", "The transition across r²SCAN+U's least direct gap is forbidden or nearly so: its Kane energy 2|p|²/m is under 0.01 eV. The first transition at that point whose mean Kane energy is 1 eV or more lies 0.82 eV higher.", "Some polarisation reaches 1 per μm at 4.70 eV, and at 4.81 eV all of them do, a spread of 0.11 eV. The first polarisation lies at 23° from a and the last at 28° from c, 84° apart.", "Up to 12 eV, the mean ε₂, smoothed by 0.1 eV, has a peak of 4.9 at 7.3 eV."]}, "run_times": {"this_property": ["HSE06 single point with band energies (52 atoms, 8 k-points, bands at 6 k-points, spin-polarised): 70 s on 32 vCPUs (AMD EPYC).", "r²SCAN+U single point with independent-particle optics (52 atoms, 60 k-points, 30-point k-mesh for the optics, 459 bands, k·p interpolation between the k-points, spin-polarised): 4.0 min on 16 vCPUs (AMD EPYC).", "r²SCAN+U single point with independent-particle optics (52 atoms, 60 k-points, 1 k-point for the optics, 129 empty bands, spin-polarised): 2.3 min on 16 vCPUs (AMD EPYC).", "Together these used 2.3 vCPU-hours."]}}